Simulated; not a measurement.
{"formula": "Ba3SiO5", "space_group": "P-43m", "property": "Bader charges", "method": {"name": "r²SCAN, with Bader's analysis of the density", "program": "our DFT code", "known_error": "In our tests on over 100 crystals, our DFT code's and VASP's mean charges of an element differed by 0.01 e in the median, and by about 0.3 e at most, in perchlorates, where our DFT code's match a calculation with all the electrons."}, "notes": ["Sites are numbered by element in the order of the structure's list, and are given only where an element's atoms differ by 0.05 e or more.", "A Bader charge is not an oxidation state: in a salt it's usually smaller, and in an alloy it also counts how the atoms share the space.", "Our own script averages the atoms' charges, and gives any maximum of the density on a bond between two like atoms of a non-metal or metalloid to those atoms.", "The remaining notes are on the crystal's structure and ground state.", "The gap in r²SCAN is typically 20 to 30% too narrow, by our tests."], "values": {"mean_charges_e": {"Ba": 1.56, "Si": 3.29, "O": -1.59}, "charges_of_unlike_sites_e": {"O1": -1.47, "O2": -1.62}, "mean_basin_volumes_Å3": {"Ba": 25.3, "Si": 2.9, "O": 17.3}}, "structure": {"cell": {"a": 5.488}, "sites": [["Ba", "3c", 0, 0.5, 0.5], ["Si", "1a", 0, 0, 0], ["O", "1b", 0.5, 0.5, 0.5], ["O", "4e", 0.173, 0.173, 0.173]], "relaxed_in": "r²SCAN", "starting_structure": "a calculated one from the Open Quantum Materials Database"}, "ground_state": {"method": "r²SCAN", "program": "our DFT code", "energy_above_hull_meV_per_atom": 89, "magnetic_order": "none"}, "notes_on_the_results": {"notes": ["The remaining notes are on the crystal's structure and ground state.", "The crystal lies 89 meV per atom above another structure of this formula, a measured one (COD 2106454) in space group I4/mcm."]}, "run_times": {"this_property": ["Our DFT code, r²SCAN single point with Bader charges (9 atoms, 256 k-points): 10 s on 4 vCPUs (AMD EPYC)."]}}